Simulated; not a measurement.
{"formula": "Sr2Pd2Cu", "space_group": "C2/c", "property": "orbital make-up of the electronic states", "method": {"name": "r²SCAN, with Löwdin's projections of the states", "program": "our DFT code", "known_error": "In our tests on 61 crystals, our DFT code and VASP agreed within 0.05 eV on a centre and 1 point on a share nine times in ten, but another choice of orbitals often changes a share by 10 to 60% of itself, and typically moves a centre by 0.1 eV, or by 0.3 for an early metal's d and 0.7 for a metal's p."}, "notes": ["Our DFT code projects the states on free atoms' orbitals, made orthogonal by Löwdin's method, and our own script averages over energy, so counts and shares are approximate.", "A shell's centre is the mean energy of the middle 80% of its filled states, over all its element's atoms, and its marks are the means around their 10% and 90% points. Its count includes its share of the bonds, so a formally empty shell has one too.", "Energies are from the Fermi level, and states are counted down to −12 eV. A shell may have gaps between its marks, so its centre is a mean and needn't be a level. Weight in a distant band can pull a mark far out, and the centre too.", "Densities of states are of both spins, and are converged to about 5%, except beside narrow peaks and in dips. Those at the Fermi level are averaged over about 0.1 eV, so beside a steep edge they take in its tail.", "The empty d shell of Sr is projected on for the shares, and not for the counts.", "The d shell of Sr is wide enough to take in part of the neighbours' states, so its weight at the Fermi level can be too high."], "caution": "Some of these results are doubtful; see the notes after them.", "structure": {"cell": {"a": 9.946, "b": 5.816, "c": 8.215, "beta": 103.21}, "sites": [["Sr", "8f", 0.1514, 0.1334, 0.1526], ["Pd", "8f", 0.1251, 0.3721, 0.5036], ["Cu", "4e", 0, 0.6227, 0.25]], "relaxed_in": "r²SCAN", "starting_structure": "a calculated one from the Alexandria database"}, "values": {"filled_shells": {"Pd 4d": {"electrons_per_atom": 9.6, "centre_eV": -2.87, "lower_mark_eV": -3.8, "upper_mark_eV": -1.7}, "Cu 3d": {"electrons_per_atom": 9.8, "centre_eV": -2.5, "lower_mark_eV": -3.5, "upper_mark_eV": -1.6}}, "states_at_the_fermi_level_per_eV_per_atom": 0.31, "mean_states_per_eV_per_atom_in_ranges_from_the_fermi_level": {"−1.5 to 0 eV": 0.43, "−0.3 to 0 eV": 0.3, "0 to 0.3 eV": 0.35, "0 to 1.5 eV": 0.5}, "shares_at_the_fermi_level_percent": {"Sr 4d": 40, "Pd 4d": 12, "Cu 3d": 5, "the rest": 43}, "states_at_the_fermi_level_per_eV_per_atom_of_its_element": {"Sr 4d": 0.32, "Pd 4d": 0.095, "Cu 3d": 0.074}}, "ground_state": {"method": "r²SCAN", "program": "our DFT code", "energy_above_hull_meV_per_atom": 9, "magnetic_order": "none"}, "notes_on_the_results": {"notes": ["Within 1.5 eV of the Fermi level the density of states, per eV and atom and averaged over about 0.1 eV, is highest (1.41) at the lower end of that range. Within 1.5 eV of the Fermi level it is lowest (0.29) at −0.20 eV.", "The rest of the states lies in shells that aren't named, such as most elements' outer s, or in no orbital, as between the atoms. At the Fermi level it is so large that the named shells are a poor description. Most metals' empty p shells aren't projected on, so their neighbours' counts and shares take in part of that weight.", "The remaining notes are on the crystal's structure and ground state.", "Another structure of this formula, one from Alexandria in space group Immm, lies 8 meV per atom below the crystal."]}, "run_times": {"this_property": ["Our DFT code, r²SCAN single point with density of states, 2 runs (10 atoms, 245 k-points, 1,521-point k-mesh for the density of states): 48 to 56 s each on 16 vCPUs (AMD EPYC).", "Of these, the runs added for the analysis of the shells (methods run: r²SCAN) used 15 vCPU-minutes.", "Of these, the runs added for the analysis of the Fermi level (methods run: r²SCAN) used 13 vCPU-minutes.", "A calculation may also rest on runs that weren't added for it."]}}